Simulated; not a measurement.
{"property": "adsorption energy", "adsorbate": "hexyne", "adsorbate_name": "3-hexyne", "adsorbate_formula": "C6H10", "surface": "bare α-MoO₃(010)", "series": ["Adsorption of hexyne on bare oxides, changing the oxide"], "definition": "The energy of the slab with one adsorbate, less those of the relaxed clean slab and the free adsorbate, so that a negative one means binding. It has no zero-point, thermal or spin–orbit term.", "method": "Plane-wave PAW DFT, with a dipole correction and Gaussian smearing of 0.01 eV, extrapolated to none. r²SCAN+rVV10 relaxed the slabs at a cutoff of 570 eV with a shifted 2×2 mesh. rev-vdW-DF2, RPBE-D3, HSE06-D3 and ωB97M-V are self-consistent single points on those structures, at 510 eV (570 for ωB97M-V). D3 is the dftd3 library's, with zero damping for RPBE and Becke–Johnson damping for HSE06. The free adsorbate is in a box, at Γ, relaxed from a conformer that the learned potential OrbMol chose. The DFT code's cutoffs are the middle of a smooth edge, and its single points have its search for lower electronic states. The slab's runs have no spin, and that with the adsorbate was tested for a magnetic state. This state may have a partly filled band, so it and the clean slab also had single points with a shifted 4×4 mesh. Those move its energy in r²SCAN+rVV10 only by 0.02 eV (1% of the first value), and the first mesh's values are kept.", "slab": "The slab was cut from the bulk crystal, with one double layer of octahedra, of which the lower Mo and two in three of their O are held. Its cell has 54 O and 18 Mo, and one adsorbate on one side, which is 0.77 per nm².", "search": "The learned potential PET-MAD with D3 and another learned potential proposed poses from 240 starts and 48 further moves. DFT took a few steps in 10 trials, and went on to relax 5. The search was for the whole molecule, and didn't look for its reactions, whose products may lie much lower. Starts were put in contact, so a barrier may lie between the gas and a structure here.", "known_errors": "Against 25 measured energies of small molecules on bare MgO, TiO₂ and ZnO, r²SCAN+rVV10 passed our check. It missed them by 0.12 eV on average (20% of their mean), always binding too strongly, and changes between like cases by 0.08 eV (23%). The other methods' errors in the energies were 9% in rev-vdW-DF2, 17% in RPBE-D3, 24% in HSE06-D3 and 19% in ωB97M-V. In 76 adsorptions of molecules on silicon and, less often, its oxide and nitride, mostly weak ones, the mean differences from our values corrected to CCSD(T) were 8% (0.05 eV) for r²SCAN+rVV10, 10% for rev-vdW-DF2, 12% for ωB97M-V, 15% for RPBE-D3 and 17% for HSE06-D3. In 70 random cases, two searches that were at least as thorough as this one differed by over 0.05 eV in five (by up to 1.2 eV, or about 50%), and in a sixth only one of them found a minimum with the molecule whole. So a lower structure is missed in a few per cent or more. In 25 cases, 1.3 to 2 times the area moved the energy by 0.02 eV on average (1%), and 0.19 at most. In 27 cases on nine crystalline faces, a slab half as thick again moved it by 0.01 eV on average (1%) and 0.08 at most, but on rutile TiO₂(110) the thickness moved it by up to 0.3 eV (12%).", "notes": ["The face's indices are those of the setting Pbnm. The slab is one sheet, which is too thin for a step that removes Mo."], "doubts": ["Some of these results are doubtful; see the notes after them."], "adsorption_energy_eV": {"r²SCAN+rVV10": -1.32, "rev-vdW-DF2": -1.24, "RPBE-D3": -0.87, "HSE06-D3": -1.39, "ωB97M-V": null}, "why_null": {"ωB97M-V": "This state may have a partly filled band, which a hybrid with full exchange at long range doesn't suit."}, "agreement": "The 4 functionals agree on the sign. They span 0.52 eV, or 39% of r²SCAN+rVV10's value.", "in_r²SCAN+rVV10": {"geometry": {"about": "A bond here is a distance within 0.4 Å of the sum of two covalent radii, or 0.3 Å with H.", "binding": "1 of its C is bonded to 1 O of the surface; 1 of its C is bonded to 1 Mo and 1 O of the surface. Within the slab 1 Mo–O bond opened.", "bonds_to_the_surface": {"adsorbate C (which had bonds to 2 C) to surface O (which had bonds to 2 Mo)": {"ang": [1.3], "bond_index_ICOBI": [1.33]}, "adsorbate C (which had bonds to 2 C) to surface Mo (which had bonds to 6 O)": {"ang": [2.22], "bond_index_ICOBI": [0.45]}, "adsorbate C (which had bonds to 2 C) to surface O (which had bonds to 1 Mo)": {"ang": [1.35], "bond_index_ICOBI": [1.06]}}, "height_of_its_lowest_C_over_the_outermost_O_ang": 0.09, "its_most_changed_bonds_free_and_adsorbed_ang": {"C–C": [[1.205, 1.435], [1.453, 1.498], [1.453, 1.475], [1.532, 1.54]], "C–H": [[1.095, 1.081], [1.095, 1.089], [1.09, 1.088], [1.091, 1.089]]}, "largest_move_in_the_slab_but_for_H_ang": {"O": 1.01}, "shortest_distance_to_its_periodic_images_ang": 6.73}, "parts_of_the_energy_eV": {"straining_the_slab": 5.13, "straining_the_adsorbate": 3.59, "joining_the_two_in_those_shapes": -10.04}, "rVV10's_term_within_the_whole_eV": -0.5, "bader_charges_e": {"net_on_the_adsorbate's_atoms": 1.67, "at_its_closest_bonds_before_and_after": {"surface O (which had bonds to 2 Mo)": [-0.96, -1.23], "surface Mo (which had bonds to 6 O)": [2.8, 2.56], "adsorbate C (which had bonds to 2 C)": [-0.21, 0.74], "surface O (which had bonds to 1 Mo)": [-0.7, -1.01]}}, "dipole_of_the_free_adsorbate_debye": 0.13, "shift_of_the_vacuum_level_on_adsorption_eV": -1.18, "other_relaxed_structures": [{"binding": "2 of its C are each bonded to 1 O of the surface. Within the slab 1 Mo–O bond opened.", "closest_bonds": ["adsorbate C (which had bonds to 2 C) to surface O (which had bonds to 1 Mo), 1.32 Å", "adsorbate C (which had bonds to 2 C) to surface O (which had bonds to 2 Mo), 1.34 Å"], "energy_from_the_same_zero_eV": -1.22}, {"binding": "It has become C6H10O (with O from the slab, bonded to the surface's Mo). Within the slab 1 Mo–O bond opened.", "energy_from_the_same_zero_eV": -0.68}], "structure": {"about": "In Å, from the slab's nearest atom, with z along the outward normal.", "cell_ang": [[11.036, 0.0, 0.0], [0.0, 11.71, 0.0], [0.0, 0.0, 30.0]], "adsorbate": ["C 0.97 0.55 3.29", "C 1.54 0.28 1.89", "C 0.58 -0.47 1.07", "C 0.23 -1.83 1.37", "C 0.90 -2.74 2.35", "C -0.07 -3.23 3.42", "H 0.05 1.14 3.23", "H 1.70 1.12 3.86", "H 0.76 -0.37 3.83", "H 2.45 -0.32 1.98", "H 1.82 1.21 1.42", "H 1.29 -3.61 1.80", "H 1.77 -2.25 2.78", "H -0.48 -2.40 4.00", "H 0.44 -3.91 4.10", "H -0.90 -3.77 2.97"], "nearest_atoms_of_the_slab": ["O 0.00 0.00 0.00", "O -0.99 -2.18 0.90", "O 3.75 2.17 0.98", "Mo -0.12 -2.17 -0.80", "O 3.64 -1.90 0.97", "O -0.18 2.45 1.07", "O 1.77 1.95 -1.11", "O -0.09 -5.86 0.98", "Mo -0.07 2.21 -0.58", "Mo 3.65 2.25 -0.69", "O 1.79 -1.91 -1.24", "O 0.01 -3.91 -0.90", "O 3.63 0.08 -0.85", "O 3.60 -5.71 0.95", "Mo 3.62 -1.69 -0.70", "O -1.94 -1.89 -1.34", "O 3.63 -3.80 -0.94", "Mo -0.05 -5.89 -0.68", "O 1.82 -5.83 -1.25"]}}, "orbital_levels_from_the_vacuum_eV": {"about": "A thin slab's edges differ from a thick crystal's, and may be those of either face. An empty level within 1.2 eV of the vacuum is left out.", "r²SCAN+rVV10": {"clean_slab_over_the_whole_zone": {"highest_filled": -8.9, "lowest_empty": -6.58}, "free_adsorbate": {"highest_filled": -6.05}, "clean_slab_on_the_mesh": {"highest_filled": -9.01, "lowest_empty": -6.4}, "with_the_adsorbate_on_the_mesh": {"highest_filled": -5.75, "lowest_empty": -5.25, "shares_of_those_on_the_adsorbate": [0.0, 0.0]}}, "HSE06": {"clean_slab_over_the_whole_zone": {"highest_filled": -9.62, "lowest_empty": -6.35}, "free_adsorbate": {"highest_filled": -6.67}, "clean_slab_on_the_mesh": {"highest_filled": -9.74, "lowest_empty": -6.15}, "with_the_adsorbate_on_the_mesh": {"highest_filled": -5.9, "lowest_empty": -5.0, "shares_of_those_on_the_adsorbate": [0.0, 0.0]}}}, "notes_on_the_results": {"doubts": ["With the adsorbate the highest filled level lies on the slab, and in r²SCAN+rVV10 is 2.1 eV above that of the clean one, when both are counted from the vacuum on the slab's far side. That is close to the clean one's gap on the relaxations' mesh (2.6 eV), given that a transfer of charge also shifts the bands. So electrons have probably gone into the slab's conduction band, and the step to the lowest empty level is no true gap. The energy may then depend more than usual on the coverage and the functional, and a self-trapped state, which could be lower, wasn't searched for."]}, "runs_below": "They are those on the slab with its adsorbate, and any that ran out of memory. The references' had like inputs, and are left out with their warnings. The first steps were stopped after six on purpose, which the DFT code can call a failure.", "run_times": ["run in the DFT code that needed more memory, 5 runs: 30 to 2,767 s each on 8 vCPUs (AMD EPYC, Intel Xeon).", "relaxations with a learned potential, and not DFT (88 atoms): 41 s on one shared H100.", "search for poses with the learned potential PET-MAD-S 1.6.0 and D3 (88 atoms): 1,200 s on 16 vCPUs (AMD EPYC).", "r²SCAN+rVV10 first steps from several poses in the DFT code, 3 runs (88 atoms): 345 to 1,442 s each on 8 vCPUs (AMD EPYC, Intel Xeon).", "r²SCAN+rVV10 relaxation, 5 runs (88 atoms): 157 to 1,185 s each on 8 vCPUs (AMD EPYC, Intel Xeon).", "r²SCAN+rVV10 single point, 4 runs (88 atoms): 482 to 1,076 s each on 16 vCPUs (AMD EPYC, Intel Xeon).", "rev-vdW-DF2 and RPBE single points (88 atoms): 264 s on 8 vCPUs (Intel Xeon).", "HSE06 single point (88 atoms): 484 s on 16 vCPUs (AMD EPYC).", "ωB97M-V single point (88 atoms): 2,594 s on 16 vCPUs (AMD EPYC)."]}